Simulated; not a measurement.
{"material": "A free film of polar orthorhombic (Pca2₁) Hf0.5Zr0.5O2 with (101) faces, 8 layers of cations thick, at its crystal's own lattice, with 3 × (HF taken up) on each face of the cell", "series": ["A free film of polar orthorhombic (Pca2₁) Hf0.5Zr0.5O2 with (101) faces, 8 layers of cations thick, at its crystal's own lattice, with both faces ended alike. What changes is the ending.", "A free film of a compound in the phase polar orthorhombic (Pca2₁) with (101) faces, 8 layers of cations thick, at its crystal's own lattice, with 3 × (HF taken up) on each face of the cell. What changes is the compound.", "A free film of Hf0.5Zr0.5O2 with faces that come from the fluorite cube's {110}, 8 layers of cations thick, at its crystal's own lattice, with 3 × (HF taken up) on each face of the cell. What changes is the phase and its face.", "A free film of polar orthorhombic (Pca2₁) Hf0.5Zr0.5O2 with (101) faces, 8 layers of cations thick, at its crystal's own lattice, with n × (HF taken up) on each face of the cell. What changes is the number n."], "method": "Plane-wave PAW DFT in VASP 6.6.1, with static nuclei and a 600 eV cutoff, on a neutral periodic film of Hf8Zr8O32F6H6 with 14 Å of vacuum and a dipole correction. It was cut from the crystal's r²SCAN+rVV10 structure (indexed on a cell of 5.248, 5.039 and 5.061 Å at 90.0°, 90.2° and 90.0°), with a face of 5.039 × 7.304 Å at 90.0°. Hf and Zr fill alternate planes, which cross the film. Energies are on a 2×1 k-mesh that is shifted off Γ. Levels are on a 2×2 one with Γ, which can miss a band's edge, and so are HSE06's energies, as differences from r²SCAN+rVV10's. One-shot HSE06 is HSE06's energy and levels on r²SCAN+rVV10's orbitals, without self-consistency. There is no vibrational energy, substrate or electrode. The learned potential PET-MAD, with an electrostatic term of ours, relaxed 1798 arrangements of a face on 2 cuts of the crystal, with the inside held, and then 64 whole films. It also relaxed 16 starts made from the forms that like films take at another thickness or strain, in a smaller cell or in a like compound, or from its own with Hf and Zr exchanged. With steps from PET-MAD, r²SCAN+rVV10 relaxed 7 structures, and this is the lowest that keeps the phase. The others ended +0.03, +0.04, +0.05, -0.72, -1.01 and -1.57 eV from it. No larger cell was searched, and no other phase unless this film or a like one fell into it. Every atom was free, with no symmetry. The other functionals' values are single points on that structure and on its crystal's. By our own marks, a film keeps its phase if at most a twentieth of its middle layers' bonds break, as few are new, and as vectors they lie within 0.35 Å of the crystal's on average. A bond that moves by over 1.2 Å counts as broken.", "known_errors": ["We have no measured energy for this sort of ending.", "The crystals' ionisation energies in HSE06, one-shot or self-consistent, against 9 from photoemission on oxides and GaN: 7% off on average (our mark is 10%), and 3 are too large in size; the changes between them are 71% off (mark 50%), and 24 of 27 go the right way. This missed our marks.", "A search with twice the effort, from another seed, found a lower form, by over 0.02 J/m², in 3 of 34 films with an ending or moved ions that keep their phase. The largest gain was 0.09 J/m², or 8% of their mean surface energy.", "The records give the forms so found, but a film with no such start may have missed as much.", "With hydrogen on the faces, the levels depend on which of several nearly tied arrangements is lowest. In 33 of our first 94 watered films with several forms, those within 0.1 eV of each other differed by over 0.5 eV in the vacuum's step, and by up to 1.9 eV, or 30% of an ionisation energy.", "In PBEsol, Quantum ESPRESSO's energies for each area differ from VASP's by 1.1% on average, in 82 of our bare films.", "On average over the 306 of our bare Hf0.5Zr0.5O2 films that had both, one-shot HSE06 differs from self-consistent HSE06 by 0.2% in the energy for each area, +0.05 eV (+0.6%) in the ionisation energy and +0.13 eV (+2.4%) in the gap."], "doubts": ["Some of these results are doubtful; see the notes after them."], "thickness_at_the_crystal's_density_nm": 1.45, "r²SCAN+rVV10_phase": "Of the 73 bonds that its middle has as cut, it has broken 0, and it has made 0 new. As vectors they lie 0.16 Å from the crystal's. The coordination there is 6.5. So it keeps its phase. It is only metastable, as another film that was found lies 1.57 eV a cell (98 meV per cation) lower in r²SCAN+rVV10, at the same lattice. Of the 81 bonds that that one's middle has as cut, it has broken 13, and it has made 8 new. As vectors they lie 0.69 Å from the crystal's. The coordination there is 6.7. So it has left its phase, as it was cut. Of the compound's crystals that we calculated, each turned and strained to fit, the nearest to its middle is polar orthorhombic (Pca2₁), with the atoms a root-mean-square 0.05 Å off, and the next is tetragonal (P4₂/nmc), at 0.38 Å. So it may be the same phase turned or shifted.", "energies": {"about": "The film's energy over that of its crystal and the gases, for the area of its two faces, so it's their mean. The cell takes up 6 HF, as free molecules at 0 K.", "excess_energy_J_per_m2": {"r²SCAN+rVV10": -0.619, "r²SCAN": -0.738, "PBEsol": -0.603, "LDA": -0.801, "one-shot HSE06": -0.638}, "the_compound's_usual_phase": "monoclinic (P2₁/c)", "the_film's_energy_over_that_phase's_crystal_and_the_gases_meV_per_cation": {"r²SCAN+rVV10": -138.9, "r²SCAN": -157.3, "PBEsol": -118.0, "LDA": -186.7, "one-shot HSE06": -116.9}, "its_own_crystal's_part_of_that_meV_per_cation": {"r²SCAN+rVV10": 38.7, "r²SCAN": 54.6, "PBEsol": 55.2, "LDA": 43.3, "one-shot HSE06": 66.1}, "coverage": "8.15 × (HF taken up) per nm²", "energy_of_the_change_from_the_bare_film_eV": {"for": "each (HF taken up)", "r²SCAN+rVV10": -2.164, "r²SCAN": -2.059, "PBEsol": -1.864, "LDA": -2.187, "one-shot HSE06": -1.869, "methods_agree_on_the_sign": "yes"}}, "r²SCAN+rVV10_stress": {"about": "The film's stress beyond its crystal's, as the mean of its two faces. It's positive where a face would shrink, and x is along the cell's first axis.", "excess_stress_N_per_m": {"xx": -1.39, "yy": -1.7, "xy": -0.64}}, "r²SCAN+rVV10_polarisation": {"the_crystal's_bound_charge_by_formal_charges": "0.87 e on each face of the cell (38 μC/cm²), positive on the bottom", "cations'_mean_shift_against_the_anions_along_x_y_and_the_normal_A": {"in_the_crystal": [0.0, -0.211, -0.197], "in_the_film's_middle": [-0.01, -0.182, -0.067]}, "about_that_shift": "The film's is the crystal's, plus the mean change in each middle cation's offset from the centre of the 8 anions that are its nearest in the unstrained crystal.", "that_shift_in_the_middle_along_the_crystal's_as_percent_of_it": 62}, "levels_eV": {"the_top's_vacuum_over_the_bottom's": {"r²SCAN+rVV10": 2.42, "r²SCAN": 2.42, "PBEsol": 2.21, "LDA": 2.21}, "about_the_edges": "Against the vacuum beside each face. The film's own edges are its last filled and first empty levels, wherever in the film they lie. The crystal's edges are those of the bulk, placed by the mean potential at the middle layers' cations, so they leave out surface states and confinement.", "the_film's_own_edges": {"r²SCAN+rVV10": {"top": {"ionisation_energy": 7.83, "electron_affinity": 4.61}, "bottom": {"ionisation_energy": 5.41, "electron_affinity": 2.2}, "gap": 3.22}, "one-shot HSE06": {"top": {"ionisation_energy": 8.62, "electron_affinity": 4.13}, "bottom": {"ionisation_energy": 6.2, "electron_affinity": 1.71}, "gap": 4.49}}, "the_crystal's_edges": {"r²SCAN+rVV10": {"top": {"ionisation_energy": 8.29, "electron_affinity": 3.79}, "bottom": {"ionisation_energy": 5.88, "electron_affinity": 1.37}, "gap": 4.5}, "one-shot HSE06": {"top": {"ionisation_energy": 9.04, "electron_affinity": 3.32}, "bottom": {"ionisation_energy": 6.62, "electron_affinity": 0.9}, "gap": 5.72}}, "change_in_the_crystal's_ionisation_energy_from_the_bare_film_as_the_faces'_mean": {"r²SCAN+rVV10": 0.42, "one-shot HSE06": 0.42, "methods_agree_on_the_sign": "yes"}}, "r²SCAN+rVV10_structure": {"about": "Coordinations are Hoppe's effective ones, with their weighted bond lengths. An anion's charge is Bader's, with its hydrogens'. A face's anions are those down to 1.2 Å under its outer layer of cations.", "space_group_within_0.05_A": "P1", "its_cut_leaves_two_like_faces": false, "the_crystal": {"coordination": 6.8, "bond_A": 2.139, "bader_charge_e": 2.67, "anions": ["4 O on 3 cations at 2.11 Å, -1.33 e", "4 O on 4 cations at 2.18 Å, -1.34 e"]}, "layers_of_cations_from_the_top": {"coordination": [6.6, 7.0, 6.3, 6.5, 6.5, 6.6, 6.8, 6.1], "bond_A": [2.1, 2.145, 2.121, 2.128, 2.129, 2.128, 2.136, 2.081], "bader_charge_e": [2.75, 2.7, 2.67, 2.68, 2.67, 2.67, 2.69, 2.71]}, "each_face's_anions_and_any_foreign_ones_inside": {"top": ["1 F on 1 cation at 1.93 Å, -0.71 e", "2 F on 2 cations at 2.10 Å, -0.76 e", "1 O on 3 cations at 2.10 Å, -1.31 e", "1 O on 4 cations at 2.19 Å, -1.34 e", "3 OH on 2 cations at 2.17 Å, -0.66 e"], "bottom": ["1 F on 1 cation at 1.93 Å, -0.72 e", "2 F on 2 cations at 2.18 Å, -0.78 e", "1 O on 3 cations at 2.15 Å, -1.31 e", "1 O on 4 cations at 2.20 Å, -1.34 e", "2 OH on 2 cations at 2.13 Å, -0.66 e", "1 OH on 3 cations at 2.27 Å, -0.69 e"]}, "cell_A": [[5.039, 0.0, 0.0], [0.0, 7.304, 0.0], [0.0, 0.0, 32.0]], "fractional_positions": {"F": "0.3243 0.5336 0.7810; 0.9644 0.2957 0.7230; 0.4101 0.7627 0.7144; 0.0609 0.8282 0.2944; 0.8472 0.5210 0.2806; 0.1264 0.0725 0.2190", "H": "0.8225 0.6905 0.7587; 0.4712 0.1663 0.7501; 0.1077 0.9722 0.7086; 0.2867 0.5400 0.3012; 0.6014 0.7373 0.2431; 0.6169 0.3277 0.2428", "O": "0.8861 0.6495 0.7319; 0.4658 0.2412 0.7255; 0.9473 0.9757 0.6922; 0.5282 0.4733 0.6716; 0.0417 0.5599 0.6635; 0.5187 0.9994 0.6587; 0.0600 0.2238 0.6326; 0.4740 0.7197 0.6135; 0.9511 0.8316 0.6103; 0.5397 0.2629 0.6071; 0.9641 0.4853 0.5723; 0.5372 0.9827 0.5559; 0.0652 0.0997 0.5505; 0.4836 0.5135 0.5495; 0.0591 0.7525 0.5193; 0.4725 0.2402 0.4983; 0.5330 0.7724 0.4920; 0.9436 0.3583 0.4915; 0.9426 0.0066 0.4599; 0.5251 0.5014 0.4412; 0.0637 0.6305 0.4375; 0.4607 0.0270 0.4352; 0.0440 0.2650 0.4017; 0.4626 0.7601 0.3819; 0.5267 0.2864 0.3796; 0.9297 0.8915 0.3754; 0.9031 0.5391 0.3556; 0.5348 0.0223 0.3271; 0.4162 0.5327 0.3234; 0.0843 0.1771 0.3159; 0.5552 0.8190 0.2655; 0.5688 0.2437 0.2646", "Zr": "0.2501 0.4970 0.7224; 0.7355 0.7460 0.6709; 0.2728 0.0014 0.6092; 0.7398 0.2620 0.5511; 0.2634 0.5255 0.4961; 0.7295 0.7815 0.4359; 0.2632 0.0399 0.3796; 0.7433 0.3095 0.3254", "Hf": "0.7338 0.2213 0.6718; 0.2670 0.4741 0.6152; 0.7433 0.7330 0.5607; 0.2644 0.9897 0.5010; 0.7293 0.2474 0.4439; 0.2552 0.5075 0.3890; 0.7175 0.7567 0.3280; 0.2955 0.0392 0.2726"}}, "notes_on_the_results": {"doubts": ["By formal charges, the crystal's polarisation and any moved ions leave over 11 μC/cm² on each face. So its energy and stress include those of the field and the changed polarisation throughout it, and aren't its faces' own.", "Any faces with which it leaves its phase are passed over, so its faces needn't be those that it has at other thicknesses.", "It lies on another cut of the crystal than the one that breaks the fewest bonds, on which it ended higher or left its phase. Its cut leaves part of a rumpled layer on each face, so each of its layers here joins parts of two. Like films may lie on either cut, and a difference between them can be mainly due to that.", "The bare film that its change counts from lies on another cut of the crystal, so that change includes rearranging the film from one cut to the other.", "The bare film that its change counts from is only metastable, 0.21 J/m² over one that has left the phase, in r²SCAN+rVV10.", "No barrier towards the lower film was calculated, so this one may only rest on a shoulder on the way there."]}, "run_times": ["a crystal's r²SCAN+rVV10 relaxation in VASP, with steps from PET-MAD, 5 runs (12 to 24 atoms): 246 to 776 s each on 16 vCPUs (AMD EPYC, Intel Xeon).", "a search of the faces with the learned potential PET-MAD, 6 runs (48 to 60 atoms): 270 to 824 s each on 16 vCPUs (AMD EPYC, Intel Xeon).", "a film's r²SCAN+rVV10 relaxation in VASP, with steps from PET-MAD, 13 runs (48 to 60 atoms): 386 to 2,135 s each on 16 vCPUs (AMD EPYC, Intel Xeon).", "relaxations with the learned potential PET-MAD, 9 runs (48 to 60 atoms): 37 to 133 s each on 8 vCPUs (AMD EPYC, Intel Xeon).", "a film's single points in VASP, in r²SCAN+rVV10, r²SCAN, PBEsol and the LDA, with Bader's charges by critic2, 2 runs (48 to 60 atoms): 1,227 to 1,266 s each on 16 vCPUs (AMD EPYC).", "a film's one-shot HSE06 single point in VASP, after one in r²SCAN+rVV10, 2 runs (48 to 60 atoms): 612 to 1,510 s each on 16 vCPUs (AMD EPYC).", "a crystal's single points in VASP, in r²SCAN+rVV10, r²SCAN, PBEsol and the LDA, with Bader's charges by critic2 (12 atoms): 143 s on 8 vCPUs (Intel Xeon).", "a crystal's one-shot HSE06 single point in VASP, after one in r²SCAN+rVV10, 3 runs (12 atoms): 174 to 288 s each on 8 vCPUs (AMD EPYC).", "a crystal's single points in VASP, in r²SCAN+rVV10, r²SCAN, PBEsol and the LDA, with Bader's charges by critic2, 2 runs (12 atoms): 169 to 322 s each on 16 vCPUs (AMD EPYC).", "a film's HSE06 single point in VASP, after one in r²SCAN+rVV10 (48 atoms): 5,408 s on 32 vCPUs (Intel Xeon).", "a crystal's HSE06 single point in VASP, after one in r²SCAN+rVV10 (12 atoms): 976 s on 32 vCPUs (AMD EPYC).", "a molecule's r²SCAN+rVV10 relaxation in VASP, and its single points in the other functionals (2 atoms): 496 s on 16 vCPUs (AMD EPYC)."]}